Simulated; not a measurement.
{"case": "H as an interstitial at the interface of CoSi₂(001) on Si₀.₅Ge₀.₅(001)", "method": "The results below are calculated by density functional theory, and not measured. Each follows the name of its functional. The learned potential PET-MAD relaxed 271 starting structures. From its lowest, the roomiest holes, forms found in other regions and displacements of the best, r²SCAN in our DFT code (PAW, 500 eV, Gaussian smearing of 0.1 eV) relaxed 32 to 0.02 eV/Å on a shifted 3×3 k-mesh, and gave the listed sites' values on 5×5. The slab has a dipole correction. Its two ends are held, at the distance that PET-MAD's relaxation or else the clean cell gave, unless r²SCAN's stress across it was over 0.3 GPa and so reset that. HSE06, also in our DFT code, ran on the whole cell at r²SCAN's structures. Its value is its difference from r²SCAN on 3×3, added to r²SCAN's. Taking that on 2×2 instead moves the energies and shifts that are given by up to 0.08 eV. For 3 of HSE06's sites our DFT code warned that a state with a gap or unpaired electrons might lie lower, which wasn't pursued. Band edges are the bulk crystal's in the same functional, placed in the cell by the potential at its atoms. For the lower density, only each region's lowest site, and any undistorted rival of a distorted one, were relaxed again by r²SCAN in a wider cell, with spin where they had it and values on 3×3. The meshes leave a change of under about 0.03 eV between the densities unresolved. A site has spin only where a moment is given. Nothing has spin–orbit coupling.", "check_against_measurements": "This method failed its check against measurements: r²SCAN missed 14 segregation and partition energies at silicides and germanides by 0.46 eV (root mean square), against 0.28 eV for guessing zero, though nearly all of those rest on one study each and about half weren't at equilibrium. Its shifts at the lowest site missed 22 measured changes in the effective barrier, mostly at unknown densities of dopant, by 0.26 eV, against 0.29 eV for guessing no change, and had the right sign for only 11 of the 15 that were 0.1 eV or more. No measurement tested the segregation energy from the semiconductor's interior, which site is lowest, the barriers themselves, or any value in HSE06 or at the lower density.", "numerical_checks": "In 24 cases at contacts, r²SCAN single points in VASP came within 0.08 eV of our DFT code's for one segregation energy each and any shift, and a finer k-mesh moved those by up to 0.04 eV. A longer search found no lower site for that energy but for a form of Se in Si that only a dense sheet can take. A slab thinner by a fifth moved four dopants' energies at one contact by up to 0.07 eV from the semiconductor's interior and 0.13 eV from the metal's.", "limits": "This is one ordered interface at 0 K, with one dopant atom in each cell. It has no steps, dislocations, vacancies, clusters or second phases, which can dominate a real sample, and nothing tests whether so much of the dopant would dissolve.", "interface": "Calculated figures here are r²SCAN's, unless another method is named. CoSi₂ (fluorite type, space group Fm-3m, with a = 5.32 Å before straining) is laid with its (001) face on Si₀.₅Ge₀.₅(001), and its [1 0 0] direction along the semiconductor's [1 0 0]. The semiconductor has r²SCAN's own lattice, and the contact is strained to fit it, by +4.4% both along that direction and across it. That leaves it under a mean tension of 6.9 GPa, which a relaxed film lacks. That stress lowers a dopant's energy inside the contact by about 0.21 eV for each 5 Å³ that it adds, and does the opposite for one that shrinks the crystal. The SiGe is an ordered stand-in for the random alloy, in which every atom has two Si and two Ge neighbours. The Si₀.₅Ge₀.₅ ends in a plane of 2 Si and 2 Ge. The next plane has 2 Si, and the one over it 8 Si. At the interface, 2 Si lie off the contact's own sites, and are counted with it. The bonds from the semiconductor to the contact, up to 1.2 times the sum of the covalent radii, are 4 Si–Si of 2.29 to 2.39 Å and 4 Ge–Si of 2.34 to 2.42 Å. The slab has 29 Å of the semiconductor under 14 Å of the contact. The contact's far face is held on the strained crystal's sites, and is bare. Hydrogen closes every bond of the semiconductor's far face. The learned potential PET-MAD searched over where each crystal ends and how the two lie, with single atoms of Co and Si added or removed, and r²SCAN relaxed 10 of its lowest structures. The lowest of those was taken. Short anneals with that potential then found no lower arrangement of the same atoms. The search may have missed a lower structure, and kept only abrupt ones, so any mixing or further reaction of the two crystals is left out. The structure wasn't compared with a measured one.", "definitions": "The segregation energy is that of the cell with H on the lowest site found at the interface, less that with it on the lowest found in one side's interior, both as an interstitial. It is negative where the dopant prefers the interface, which reaches from about 3.9 Å under the boundary to 3.8 Å over it. The boundary is the height at which Si₀.₅Ge₀.₅, below, meets CoSi₂. The energies in sites count from that lowest site at the interface. Every cell is neutral and has one dopant, so in an interior too the dopants form a sheet. Its carriers can pass to the other side, 1 to 2 nm away, so that reference isn't a bulk crystal's at a set Fermi level. The shift is the doped cell's barrier for electrons less the clean cell's, from the electrostatic potential at the deep atoms of each side, so that it includes any band bending in the first 1 to 2 nm. The barrier for holes changes by as much the other way. A barrier lies between the Fermi level and a band edge of bulk Si₀.₅Ge₀.₅, and is negative where the Fermi level is in that band. H was also tried in place of Co, Ge or Si, with DFT only where the potential put that near the lowest. Sites that replace different atoms are compared at the chemical potentials that the crystals Si, Ge and CoSi₂ set.", "warnings": ["In r²SCAN the fit leaves CoSi₂ under a mean tension of 6.9 GPa, which can move a misfitting dopant's energy there by tenths of an eV from a relaxed film's.", "Some of these results are doubtful; see the notes after them."], "dopant_density_in_1e14_per_cm2": 1.62, "segregation_energy_eV": {"from the interior of Si₀.₅Ge₀.₅": {"r2SCAN": -1.12, "HSE06": -1.19}, "from the interior of CoSi₂": {"r2SCAN": 0.04, "HSE06": 0.28}}, "electron_barrier_shift_eV": {"r2SCAN": 0.11, "HSE06": 0.14}, "lowest_site_at_the_interface": {"relaxed_in": "r2SCAN", "place": "the interface", "sort": "as an interstitial", "height_over_the_boundary_A": 0.5, "neighbours": "1 Si at 1.53 Å"}, "partition_energy_eV": {"inside CoSi₂ less inside Si₀.₅Ge₀.₅": {"r2SCAN": -1.16, "HSE06": -1.47}}, "barriers_eV": {"r2SCAN": {"clean": {"for electrons": 0.4, "for holes": 0.2}, "doped": {"for electrons": 0.51, "for holes": 0.09}}, "HSE06": {"clean": {"for electrons": 0.59, "for holes": 0.34}, "doped": {"for electrons": 0.73, "for holes": 0.2}}}, "at_a_lower_density_in_r2SCAN": {"dopant_density_in_1e14_per_cm2": 0.81, "segregation_energy_eV": {"from the interior of Si₀.₅Ge₀.₅": -1.11, "from the interior of CoSi₂": 0.07}, "electron_barrier_shift_eV": 0.07, "neighbours_at_the_interface": "1 Si at 1.53 Å"}, "sites": [{"relaxed_in": "r2SCAN", "place": "the interior of Si₀.₅Ge₀.₅", "sort": "as an interstitial", "height_over_the_boundary_A": -16.4, "neighbours": "2 Si at 1.63 Å", "counts_as_the_interface": false, "energy_eV": {"r2SCAN": 1.12, "HSE06": 1.19}, "raises_the_upper_ends_levels_against_the_lowers_by_eV": {"r2SCAN": 0.51}}, {"relaxed_in": "r2SCAN", "place": "the interior of Si₀.₅Ge₀.₅", "sort": "as an interstitial", "height_over_the_boundary_A": -15.0, "neighbours": "1 Si at 1.60 Å and 1 Ge at 1.68 Å", "counts_as_the_interface": false, "energy_eV": {"r2SCAN": 1.13}, "raises_the_upper_ends_levels_against_the_lowers_by_eV": {"r2SCAN": 0.49}}, {"relaxed_in": "r2SCAN", "place": "the interface", "sort": "as an interstitial", "height_over_the_boundary_A": -2.6, "neighbours": "2 Si at 1.57 to 1.70 Å", "counts_as_the_interface": true, "energy_eV": {"r2SCAN": 0.72}, "electron_barrier_shift_eV": {"r2SCAN": -0.43}}, {"relaxed_in": "r2SCAN", "place": "the interface", "sort": "as an interstitial", "height_over_the_boundary_A": -0.6, "neighbours": "1 Si at 1.63 Å and 1 Ge at 1.85 Å", "counts_as_the_interface": true, "energy_eV": {"r2SCAN": 0.01, "HSE06": 0.11}, "electron_barrier_shift_eV": {"r2SCAN": -0.05, "HSE06": -0.03}}, {"relaxed_in": "r2SCAN", "place": "the interface", "sort": "as an interstitial", "height_over_the_boundary_A": 0.5, "neighbours": "1 Si at 1.53 Å", "counts_as_the_interface": true, "energy_eV": {"r2SCAN": 0.02}, "electron_barrier_shift_eV": {"r2SCAN": 0.1}}, {"relaxed_in": "r2SCAN", "place": "the interface", "sort": "as an interstitial", "height_over_the_boundary_A": 0.5, "neighbours": "1 Si at 1.53 Å", "counts_as_the_interface": true, "energy_eV": {"r2SCAN": 0.0, "HSE06": 0.0}, "electron_barrier_shift_eV": {"r2SCAN": 0.11, "HSE06": 0.14}}, {"relaxed_in": "r2SCAN", "place": "the interior of CoSi₂", "sort": "as an interstitial", "height_over_the_boundary_A": 9.3, "neighbours": "1 Co at 1.46 Å", "counts_as_the_interface": false, "energy_eV": {"r2SCAN": -0.04, "HSE06": -0.28}}, {"relaxed_in": "r2SCAN", "place": "the interior of CoSi₂", "sort": "as an interstitial", "height_over_the_boundary_A": 9.6, "neighbours": "2 Si at 1.70 Å and 2 Co at 1.72 to 1.77 Å", "counts_as_the_interface": false, "energy_eV": {"r2SCAN": 0.07}}], "change_in_an_electrons_potential_energy": {"about": "In r²SCAN, with the dopant on that lowest site: the median over the other atoms in slices of 4 Å, against the deep atoms of Si₀.₅Ge₀.₅.", "height_over_the_boundary_A": [-29, -25, -22, -19, -14, -10, -6, -2, 2, 6, 10, 13], "eV": [0.0, 0.0, 0.0, 0.0, 0.0, 0.0, 0.0, 0.0, -0.07, -0.11, -0.11, -0.11]}, "structures": {"about": "Cartesian positions in Å, both relaxed in r²SCAN. The doped one has the lowest site at the interface, and began from PET-MAD's relaxed structure. Atoms count from 1.", "cell": [[5.5488, 5.5488, 0.0], [-5.5488, 5.5488, 0.0], [0.0, 0.0, 58.5218]], "boundary_z": 37.38, "held_atoms": [1, 2, 3, 5, 17, 18, 19, 21, 33, 34, 35, 36, 37, 38, 39, 40, 140, 141, 142, 148, 149, 150, 156, 157, 158, 164, 165, 166], "clean": ["Si -1.168 4.295 7.867", "Ge 1.553 7.168 7.828", "Si -0.082 8.240 9.183", "Si -1.411 6.861 10.554", "Ge -2.792 5.506 9.125", "Ge 1.311 9.671 10.528", "Si 5.502 5.513 11.938", "Si -1.378 9.678 13.321", "Ge -2.764 8.304 11.919", "Ge 1.336 1.368 13.312", "Si -0.050 2.745 14.710", "Si 4.167 6.909 16.096", "Ge 2.784 5.526 14.701", "Ge 1.335 4.140 16.093", "Si -0.050 5.525 17.485", "Ge 2.783 8.302 17.483", "Si -1.167 9.845 7.867", "Ge 1.554 1.619 7.828", "Si -0.081 2.692 9.183", "Si 4.139 6.861 10.554", "Ge 2.757 5.506 9.125", "Ge 1.312 4.122 10.528", "Si -0.046 5.514 11.938", "Si -1.378 4.130 13.321", "Ge 2.785 8.304 11.919", "Ge 1.336 6.917 13.312", "Si -0.050 8.294 14.710", "Si -1.382 6.909 16.096", "Ge -2.765 5.526 14.701", "Ge 1.335 9.689 16.093", "Si 5.499 5.525 17.485", "Ge -2.765 8.302 17.483", "H -0.083 5.286 7.658", "H -1.570 3.881 6.498", "H 1.099 6.715 6.441", "H 2.569 8.284 7.572", "H -1.569 9.432 6.498", "H -0.082 10.836 7.658", "H 2.572 2.734 7.573", "H 1.099 1.168 6.441", "Si -1.381 4.140 18.874", "Ge 1.334 6.916 18.873", "Si -0.050 8.304 20.263", "Si -1.382 6.918 21.651", "Ge -2.766 5.530 20.262", "Ge 1.334 9.693 21.653", "Si 5.498 5.534 23.042", "Si -1.382 9.697 24.431", "Ge -2.765 8.307 23.041", "Ge 1.333 1.373 24.431", "Si -0.049 2.764 25.820", "Si 4.166 6.925 27.204", "Ge 2.780 5.534 25.820", "Ge 1.334 4.151 27.216", "Si -0.056 5.545 28.598", "Ge -2.761 2.760 28.600", "Si -1.381 9.689 18.874", "Ge 1.334 1.367 18.873", "Si -0.050 2.755 20.263", "Si 4.167 6.918 21.652", "Ge 2.783 5.530 20.262", "Ge 1.334 4.145 21.653", "Si -0.051 5.534 23.042", "Si -1.382 4.148 24.431", "Ge 2.784 8.307 23.041", "Ge 1.333 6.922 24.431", "Si -0.049 8.313 25.820", "Si -1.383 6.925 27.204", "Ge -2.768 5.534 25.820", "Ge 1.334 9.699 27.216", "Si 5.493 5.545 28.598", "Ge -2.761 8.309 28.600", "Si -1.382 4.156 29.988", "Ge 1.332 6.929 29.989", "Si -0.039 8.332 31.377", "Si -1.385 6.933 32.724", "Ge -2.782 5.529 31.378", "Ge 1.334 9.704 32.811", "Si 5.463 5.586 34.149", "Si 4.172 4.173 35.545", "Ge -2.724 8.289 34.161", "Ge 1.326 1.393 35.547", "Si 0.040 2.882 36.912", "Ge 2.626 5.392 36.900", "Si -3.279 5.077 39.275", "Si 5.376 5.679 39.401", "Co 1.346 6.929 40.480", "Si 2.763 8.290 41.833", "Si -0.056 8.303 41.805", "Co 1.348 4.157 43.040", "Si 2.729 5.538 44.360", "Si -0.033 5.538 44.366", "Si 0.428 8.790 39.238", "Si -2.690 8.188 39.405", "Co -1.428 4.158 40.479", "Si -0.069 5.572 41.832", "Si -2.796 5.562 41.812", "Co 4.122 6.932 43.100", "Si -0.033 2.777 44.358", "Si 2.729 8.325 44.367", "Si -1.434 6.941 37.823", "Si -1.382 9.705 29.988", "Ge 1.332 1.381 29.989", "Si -0.039 2.783 31.377", "Si -1.385 1.384 32.724", "Ge 2.767 5.529 31.377", "Ge 1.334 4.155 32.811", "Si -0.085 5.586 34.149", "Si -1.376 4.173 35.545", "Ge -2.724 2.740 34.161", "Ge 1.327 6.942 35.547", "Si 0.040 8.430 36.912", "Ge -2.923 5.392 36.900", "Si 2.270 5.076 39.275", "Si -0.173 5.679 39.401", "Co 1.346 1.380 40.480", "Si -2.786 8.290 41.833", "Si -0.056 2.754 41.805", "Co 1.348 9.706 43.040", "Si -2.820 5.538 44.360", "Si 5.515 5.538 44.366", "Si 0.428 3.241 39.238", "Si 2.859 8.188 39.405", "Co 4.121 4.158 40.479", "Si 5.480 5.572 41.832", "Si 2.753 5.562 41.812", "Co -1.427 6.932 43.100", "Si -0.033 8.325 44.358", "Si 2.729 2.776 44.367", "Si 4.115 6.941 37.823", "Co -1.427 4.157 45.639", "Co 1.348 1.383 45.639", "Co 1.348 6.932 45.639", "Co 4.122 4.157 45.639", "Si -0.037 5.542 46.917", "Si -2.815 5.543 46.927", "Co 4.122 6.932 48.193", "Si -0.040 2.770 49.479", "Si 2.735 8.318 49.486", "Co 4.122 4.157 50.751", "Si 5.509 5.544 52.022", "Si 2.734 5.544 52.022", "Si 2.732 2.773 46.917", "Si -0.038 2.771 46.927", "Co 1.347 9.706 48.196", "Si -2.814 5.545 49.479", "Si 5.508 5.545 49.486", "Co 1.347 6.932 50.751", "Si 2.735 8.318 52.022", "Si -0.041 8.318 52.022", "Si 2.732 8.321 46.917", "Si -0.038 8.320 46.927", "Co 1.347 4.157 48.196", "Si 2.735 5.545 49.479", "Si -0.041 5.545 49.486", "Co 1.347 1.383 50.751", "Si 2.735 2.769 52.022", "Si -0.041 2.770 52.022", "Si 5.511 5.542 46.917", "Si 2.733 5.543 46.927", "Co -1.427 6.932 48.193", "Si -0.040 8.319 49.479", "Si 2.735 2.769 49.486", "Co -1.427 4.157 50.751", "Si -0.040 5.544 52.022", "Si -2.815 5.544 52.022"], "doped": ["Si -1.168 4.295 7.883", "Ge 1.553 7.168 7.844", "Si -0.082 8.240 9.199", "Si -1.412 6.862 10.570", "Ge -2.792 5.506 9.141", "Ge 1.310 9.672 10.543", "Si 5.501 5.515 11.952", "Si -1.381 9.681 13.335", "Ge -2.766 8.306 11.933", "Ge 1.334 1.371 13.326", "Si -0.053 2.748 14.723", "Si 4.163 6.913 16.109", "Ge 2.780 5.529 14.715", "Ge 1.331 4.144 16.106", "Si -0.054 5.529 17.498", "Ge 2.779 8.306 17.495", "Si -1.167 9.845 7.883", "Ge 1.554 1.619 7.844", "Si -0.081 2.692 9.199", "Si 4.137 6.862 10.570", "Ge 2.757 5.507 9.141", "Ge 1.310 4.124 10.543", "Si -0.048 5.515 11.952", "Si -1.381 4.132 13.335", "Ge 2.784 8.306 11.933", "Ge 1.334 6.920 13.326", "Si -0.053 8.297 14.723", "Si -1.386 6.913 16.109", "Ge -2.768 5.529 14.714", "Ge 1.331 9.693 16.106", "Si 5.495 5.529 17.498", "Ge -2.770 8.306 17.495", "H -0.083 5.286 7.674", "H -1.570 3.881 6.514", "H 1.099 6.715 6.457", "H 2.569 8.284 7.588", "H -1.569 9.432 6.514", "H -0.082 10.836 7.674", "H 2.572 2.734 7.589", "H 1.099 1.168 6.457", "Si -1.386 4.144 18.886", "Ge 1.329 6.921 18.884", "Si -0.055 8.309 20.275", "Si -1.388 6.923 21.663", "Ge -2.771 5.534 20.273", "Ge 1.328 9.699 21.664", "Si 5.491 5.540 23.051", "Si -1.389 9.703 24.440", "Ge -2.772 8.313 23.051", "Ge 1.326 1.380 24.440", "Si -0.056 2.770 25.830", "Si 4.159 6.932 27.213", "Ge 2.774 5.541 25.830", "Ge 1.327 4.157 27.225", "Si -0.065 5.554 28.602", "Ge -2.769 2.768 28.607", "Si -1.386 9.693 18.886", "Ge 1.329 1.372 18.885", "Si -0.056 2.760 20.275", "Si 4.160 6.924 21.662", "Ge 2.777 5.535 20.273", "Ge 1.328 4.150 21.664", "Si -0.057 5.539 23.053", "Si -1.389 4.154 24.442", "Ge 2.777 8.312 23.053", "Ge 1.326 6.928 24.442", "Si -0.057 8.321 25.829", "Si -1.393 6.935 27.212", "Ge -2.777 5.542 25.829", "Ge 1.326 9.707 27.224", "Si 5.486 5.552 28.608", "Ge -2.770 8.317 28.613", "Si -1.391 4.167 29.991", "Ge 1.320 6.938 29.993", "Si -0.047 8.338 31.387", "Si -1.392 6.939 32.733", "Ge -2.789 5.535 31.386", "Ge 1.326 9.712 32.819", "Si 5.444 5.605 34.130", "Si 4.172 4.193 35.532", "Ge -2.733 8.297 34.166", "Ge 1.301 1.399 35.536", "Si 0.047 2.886 36.929", "Ge 2.631 5.382 36.915", "Si -3.250 5.091 39.263", "Si 5.381 5.678 39.406", "Co 1.329 6.914 40.460", "Si 2.768 8.285 41.815", "Si -0.039 8.294 41.798", "Co 1.359 4.147 43.033", "Si 2.737 5.531 44.356", "Si -0.017 5.523 44.357", "Si 0.412 8.762 39.228", "Si -2.770 8.267 39.424", "Co -1.408 4.176 40.462", "Si -0.056 5.562 41.806", "Si -2.785 5.544 41.806", "Co 4.126 6.929 43.093", "Si -0.026 2.769 44.354", "Si 2.742 8.312 44.365", "Si -1.613 7.120 37.820", "Si -1.390 9.714 30.000", "Ge 1.321 1.388 30.001", "Si -0.052 2.796 31.383", "Si -1.411 1.409 32.728", "Ge 2.754 5.541 31.383", "Ge 1.326 4.162 32.816", "Si -0.090 5.590 34.157", "Si -1.371 4.186 35.565", "Ge -2.742 2.754 34.192", "Ge 1.315 6.931 35.571", "Si 0.017 8.445 36.903", "Ge -2.934 5.417 36.891", "Si 2.279 5.095 39.318", "Si -0.293 5.799 39.292", "Co 1.351 1.358 40.512", "Si -2.761 8.266 41.839", "Si -0.056 2.751 41.795", "Co 1.364 9.689 43.053", "Si -2.808 5.527 44.357", "Si 5.521 5.533 44.362", "Si 0.405 3.225 39.289", "Si 2.852 8.198 39.382", "Co 4.141 4.158 40.507", "Si 5.494 5.557 41.839", "Si 2.755 5.563 41.802", "Co -1.409 6.916 43.102", "Si -0.022 8.313 44.356", "Si 2.738 2.768 44.365", "Si 4.118 6.941 37.824", "Co -1.416 4.147 45.640", "Co 1.359 1.376 45.632", "Co 1.359 6.921 45.640", "Co 4.130 4.147 45.633", "Si -0.037 5.542 46.920", "Si -2.805 5.535 46.923", "Co 4.127 6.927 48.193", "Si -0.038 2.770 49.478", "Si 2.740 8.314 49.484", "Co 4.122 4.157 50.751", "Si 5.509 5.544 52.022", "Si 2.734 5.544 52.022", "Si 2.737 2.768 46.918", "Si -0.027 2.759 46.923", "Co 1.350 9.704 48.195", "Si -2.813 5.545 49.478", "Si 5.511 5.542 49.484", "Co 1.347 6.932 50.751", "Si 2.735 8.318 52.022", "Si -0.041 8.318 52.022", "Si 2.735 8.319 46.919", "Si -0.030 8.310 46.923", "Co 1.351 4.155 48.192", "Si 2.735 5.544 49.479", "Si -0.037 5.541 49.481", "Co 1.347 1.383 50.751", "Si 2.735 2.769 52.022", "Si -0.041 2.770 52.022", "Si 5.516 5.539 46.914", "Si 2.746 5.532 46.924", "Co -1.425 6.930 48.191", "Si -0.040 8.318 49.478", "Si 2.737 2.768 49.482", "Co -1.427 4.157 50.751", "Si -0.040 5.544 52.022", "Si -2.815 5.544 52.022", "H 0.146 5.329 37.905"]}, "notes_on_the_results": {"warnings": ["In r²SCAN a site at the interface is only 0.01 eV over the interface's lowest and gives a shift of −0.05 eV, so the shift hangs on which is taken.", "On some of the other sites r²SCAN's Fermi level reaches a band edge, which limits their shifts."]}, "run_times": ["r²SCAN relaxation in our DFT code, 32 runs (166 to 167 atoms): 219 to 838 s each on 16 vCPUs (AMD EPYC, Intel Xeon).", "search of the dopant's sites with the learned potential PET-MAD (166 atoms): 686 s on 16 vCPUs (Intel Xeon).", "r²SCAN single point in our DFT code, 25 runs (2 to 167 atoms): 5 to 647 s each on 16 vCPUs (AMD EPYC, Intel Xeon).", "r²SCAN relaxation in our DFT code, 7 runs (167 to 333 atoms): 211 to 727 s each on 32 vCPUs (AMD EPYC).", "HSE06 single point in our DFT code, 10 runs (166 to 167 atoms): 164 to 628 s each on 32 vCPUs (AMD EPYC).", "r²SCAN single point in our DFT code, 4 runs (332 to 333 atoms): 198 to 650 s each on 32 vCPUs (AMD EPYC).", "r²SCAN band edges of a bulk crystal in our DFT code, 2 runs (4 atoms): 8 to 9 s each on 16 vCPUs (AMD EPYC).", "HSE06 band edges of a bulk crystal in our DFT code (4 atoms): 20 s on 16 vCPUs (AMD EPYC)."]}